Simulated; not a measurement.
{"material": "amorphous La₅₈Ba₄₂ oxide", "nominal_atomic_percent": {"Ba": 18.34, "La": 25.33, "O": 56.33}, "how_its_cells_were_made": "The learned potential PET-MAD-S 1.6 cooled 6 melts of about 103 atoms (starting temperature 3900 to 4500 K) at 86 to 270 K/ps, with its pressure corrected to DFT's, to 45% of their starting temperature, and then to 300 K in a few ps. VASP, in r²SCAN+rVV10 without spin, then relaxed each glass's atoms and volume at 0 K. Springs kept the hot anions from pairing. So fast a quench leaves more disorder than a real glass has, and the composition may really crystallise or unmix.", "cell": "Number 1 of 6. One cell's values scatter about the glass's.", "atoms_in_the_cell": {"Ba": 19, "La": 26, "O": 58}, "structure": {"method": "A learned potential's quench, last relaxed in r²SCAN+rVV10 by our DFT code.", "cubic_cell_side_angstrom": 12.757, "positions_angstrom": {"Ba": [[7.12, 4.52, 10.81], [4.33, 0.77, 0.59], [4.14, 2.28, 9.08], [4.35, 10.57, 3.0], [4.92, 6.82, 8.59], [8.15, 9.03, 9.48], [1.69, 4.07, 2.76], [1.44, 11.95, 6.89], [4.24, 7.57, 12.2], [11.11, 9.42, 6.54], [7.41, 0.51, 3.85], [7.2, 2.94, 7.05], [1.36, 10.64, 12.56], [10.62, 9.59, 0.29], [7.29, 0.43, 10.73], [4.16, 7.01, 2.86], [10.79, 5.78, 10.37], [3.95, 4.08, 12.52], [10.88, 11.97, 10.08]], "La": [[0.4, 2.32, 11.76], [3.99, 4.47, 5.78], [0.81, 2.62, 5.96], [4.12, 1.07, 4.9], [7.89, 6.75, 0.99], [8.45, 9.74, 3.68], [0.13, 6.12, 6.49], [0.83, 8.64, 9.54], [0.46, 6.52, 0.37], [0.6, 9.72, 3.35], [1.72, 5.05, 9.58], [6.67, 4.24, 3.3], [6.82, 7.23, 5.41], [9.93, 3.36, 4.34], [9.36, 6.01, 7.08], [10.71, 6.76, 3.56], [7.05, 10.22, 0.1], [11.09, 0.04, 4.89], [10.48, 3.92, 0.98], [9.84, 0.21, 1.24], [2.74, 8.49, 6.27], [0.69, 0.68, 2.42], [5.57, 10.81, 6.55], [10.85, 2.45, 8.29], [4.59, 10.48, 9.97], [8.43, 12.36, 7.29]], "O": [[5.35, 11.67, 11.91], [5.07, 4.25, 7.89], [11.64, 1.64, 0.75], [6.65, 6.49, 3.22], [2.68, 9.39, 10.85], [12.47, 7.86, 4.76], [5.78, 2.84, 4.94], [7.43, 7.2, 7.78], [7.88, 4.81, 5.4], [12.23, 4.38, 12.04], [6.06, 5.61, 0.13], [3.76, 5.65, 10.55], [3.67, 11.54, 5.57], [12.15, 0.89, 6.86], [8.05, 11.35, 2.02], [4.49, 6.8, 5.78], [9.55, 8.28, 2.21], [5.8, 8.82, 1.3], [5.82, 8.83, 10.62], [6.29, 0.24, 6.24], [5.07, 0.31, 2.88], [2.5, 5.97, 0.99], [6.35, 9.52, 4.75], [2.65, 8.88, 3.99], [11.22, 7.15, 8.0], [9.19, 11.4, 5.15], [9.14, 5.14, 12.3], [12.05, 5.36, 2.06], [12.31, 10.03, 10.92], [0.51, 6.68, 10.74], [9.16, 5.06, 2.58], [2.01, 1.68, 4.08], [8.94, 1.12, 8.89], [9.68, 10.73, 8.26], [12.73, 11.22, 5.06], [9.2, 7.9, 5.19], [9.33, 1.68, 5.85], [11.88, 1.53, 10.05], [6.59, 11.34, 8.78], [0.04, 4.11, 7.91], [4.21, 9.4, 7.82], [5.75, 2.42, 11.3], [2.04, 6.77, 7.91], [9.34, 4.34, 8.71], [1.97, 1.84, 0.83], [0.95, 9.58, 7.45], [10.96, 5.14, 5.45], [9.14, 11.85, 12.04], [0.23, 8.75, 1.16], [1.67, 4.72, 5.27], [4.28, 4.55, 3.33], [8.94, 2.1, 2.44], [2.34, 3.02, 10.59], [11.45, 11.82, 2.4], [2.96, 2.2, 6.76], [11.93, 2.11, 4.04], [1.95, 11.44, 2.15], [8.51, 8.49, 12.11]]}}, "density": {"method": "The volume that VASP's r²SCAN+rVV10 gave after the learned potential's quench.", "known_error": "It was 4% from the measured density (root mean square) in 45 oxide glasses and dense films.", "g_per_cm3": 5.72}, "thermal_conductivity": {"method": "Calculated by the harmonic theory of Allen and Feldman, in r²SCAN+rVV10 without spin, by our plane-wave PAW DFT code. That relaxed the cell's atoms again at its volume, to 0.003 eV/Å, and found its force constants by perturbation theory, at 500 eV and Γ. They were interpolated to 4×4×4 wavevectors, with the long-ranged forces of the Born charges. A mode's diffusivity sums its couplings to the others by the heat flux, and we gave that sum's delta function a Gaussian's standard deviation of 0.65 meV, which is four spacings of the lower half of the modes. The modes have Bose–Einstein statistics, and the structure is frozen at every temperature. Anharmonicity, the long free paths of sound waves, any electrons' heat and a film's interfaces are left out.", "known_error": "It usually reads low, and it failed its check on films. For about 55 bulk oxide glasses at room temperature, it gave a median 0.8 of the measured value, and 0.65 to 1.1 for eight in ten. About a quarter of those were measured as diffusivities, which we multiplied by our own heat capacities. For 19 oxide and nitride films the median was 0.8 too, but that range was 0.5 to 1.6, and it predicted the changes between one laboratory's films no better than assuming none. In–Zn and In–Ga–Zn oxides read 0.45 to 0.75, and no oxide of Hf or Zr could be checked. Other temperatures are nearly unchecked, and the cold values can be much lower still, as Si₃N₄'s was at 100 K.", "at_300_k_w_per_m_k": 0.588, "along_x_y_and_z_at_300_k_w_per_m_k": [0.608, 0.577, 0.579], "by_temperature_w_per_m_k": {"100 K": 0.393, "150 K": 0.484, "200 K": 0.537, "250 K": 0.568, "300 K": 0.588, "400 K": 0.61, "500 K": 0.621, "600 K": 0.627}}, "dielectric_response": {"method": "Perturbation theory in r²SCAN+rVV10 by our DFT code, on a shifted 2×2×2 mesh, with the ions' part from the harmonic modes at Γ. One soft mode can dominate that part in a cell.", "known_error": "These weren't themselves checked against measurements. In 356 oxide cells both constants were a median 2% above those of a method in VASP, whose static constant erred by about 25% against measured oxides. That one was 1.6 to 1.8 times too high for five of nine films with much La or Zr, and only 0.4 to 0.6 of the four highest measured constants, those of Nb₂O₅, SrTa₂O₆, LaLuO₃ and a bismuth borate.", "electronic_dielectric_constant": 3.97, "static_dielectric_constant": 20.2, "mean_born_charges_e": {"Ba": 2.64, "La": 3.88, "O": -2.6}}, "notes_on_the_results": {"remarks": ["1 of the 6 melts showed Bragg peaks at first, and ended amorphous only when cooled again, faster."]}, "run_times": ["r²SCAN+rVV10 relaxation, perturbation theory with a field and Allen–Feldman sums in our DFT code (103 atoms): 1,821 s on 16 vCPUs (AMD EPYC)."]}